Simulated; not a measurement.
{"material": "amorphous SiO₂/largely crystalline HfO₂ with an oxide layer of 75% V and 25% Dy", "family": "dipole layers between amorphous silica and largely crystalline hafnia", "design": {"dopant": "V", "codopant": "Dy", "share": 25}, "added_cations_1e14_per_cm2": {"Dy": 1.81, "V": 5.44}, "method": "Learned potentials made this structure. NEP89 quenched the two films, and PET-MAD relaxed them, and then, with every mass set to 25 u, melted the middle of the stack at 5000 K, held it at 3200 K for 4.5 ps, cooled it to 1400 K in 9 ps and then to 100 K, and relaxed it. r²SCAN in our DFT code at 500 eV (PAW, Γ point, dipole correction) then relaxed it for up to 12 steps, towards 0.12 eV/Å. Atoms tagged 0 stayed where the potentials put them, and those tagged 2 moved as one body. The undoped stacks' and crystalline oxides' values were calculated beforehand in our DFT code, with the same PAW files. A threshold shift is the vacuum step of a blank, which is the same stack with a layer of HfO₂, less this stack's. The learned potential is poor for open 4f shells, so it melted Y in place of Dy, and only the DFT relaxation tells the two apart. There Dy is trivalent, with its 4f electrons held in the core, so their levels are left out of the gap.", "check_against_measurements": "This method missed its check: for six elements, differences between mean shifts were 0.32 V off, where 0.25 was allowed and predicting no change gives 0.44. That supports a large change's direction, and not its size. The other quantities are unchecked. Measured with Dy alone, in other stacks: about −0.25 V from a 1 nm cap, of which an unknown share reached the interface (Van Elshocht et al., Journal of Vacuum Science and Technology B 27, 209, 2009). No measured shift was compared for V.", "limits": "There is no silicon channel, gate metal or fixed charge, and the layer was put at the interface by hand. The potentials have no explicit long-range electrostatics. PET-MAD's energies favour large dipoles more than r²SCAN's do, so it probably exaggerates differences between layers. The slab's free faces can set its gap. The melt's height is fixed by an assumed volume for each oxide, which the added thickness mostly repeats.", "note": "This is one small glass. Its step scatters from glass to glass by 0.6 to 1.2 V, depending on the layer, so only the mean of many is a prediction. A state's shares are as our DFT code divides it among the atoms, and another division would give other shares.", "caution": "Some of these results are doubtful; see the notes after them.", "zero_of_the_shifts": "The blank only adds HfO₂ to HfO₂, which should shift nothing, yet its vacuum step lies 0.26 ± 0.05 V from that of the stack with no layer, for an unknown cause. So the zero of these shifts is unsure by about that much, and those from the blank were mostly more negative than the measured ones. This layer's mean shift is negative from the blank and positive from the stack with no layer, so the calculation doesn't show which way it moves a threshold.", "threshold_shift_of_all_cells_V": {"mean": -0.246, "standard_error": 0.07, "cells": 124, "mean_from_the_stack_with_no_layer": 0.017}, "r2SCAN": {"vacuum_step_hafnia_less_silica_eV": 0.164, "slab_gap_eV": 0.4, "highest_filled_state_shares": {"Si": 0.0, "O": 0.95, "Hf": 0.05, "V": 0.0, "Dy": 0.0}, "lowest_empty_state_shares": {"Si": 0.02, "O": 0.27, "Hf": 0.0, "V": 0.7, "Dy": 0.0}, "threshold_shift_V": -1.325, "largest_force_left_eV_per_angstrom": 0.116, "dopants": {"Dy": {"effective_coordination_number": 5.47, "oxygen_bond_angstrom": 2.268, "share_of_its_oxygens_on_Si": 0.18, "share_of_its_oxygens_on_Hf": 0.73}, "V": {"effective_coordination_number": 3.75, "oxygen_bond_angstrom": 1.709, "share_of_its_oxygens_on_Si": 0.26, "share_of_its_oxygens_on_Hf": 0.48}}, "Si_O_Si_bridges": 41, "oxygens_on_one_Si": 14, "O_O_bonds": 0}, "structure_from_the_learned_potentials": {"cell_angstrom": [10.5, 10.5, 30.0], "elements": "Si Si O O Si O Si O Si Si O O O O O O Si O O Si O O Si O O O O O Si O O O O Si O O Si Si O O Si O Si Si O O Si Si O O O O O O Si O O O O O O O Si O O Si O Si Si O O Si O O O O O O Hf O Hf O O O Hf O O O O O O O Hf O O Hf O O O Hf O Hf Hf Hf Hf O Hf O Hf Hf O Hf O O O O O Hf O O Hf Hf O O Hf Hf O O O O O O O O O Hf Hf O O O Hf O Hf Hf O O O O O O O V O O O V O O Dy V V O O O O V Dy V O O", "tags": "01010000111000011101111001001111111001100001110001010110001110011110111022211112211121111122122211112122122121122121211221212111121112221121111211111111111111111111111111", "positions_angstrom": [[4.026, 0.804, 6.105], [7.744, 3.672, 12.004], [7.85, 9.579, 5.259], [7.835, 6.476, 9.783], [6.425, 9.243, 6.016], [7.815, 1.216, 8.473], [9.622, 6.257, 5.934], [5.628, 2.714, 8.752], [4.945, 7.522, 10.879], [1.832, 3.227, 9.973], [1.334, 5.73, 11.941], [0.784, 2.546, 5.414], [5.471, 4.987, 5.465], [0.204, 5.222, 5.234], [9.85, 6.064, 7.553], [5.45, 7.561, 9.338], [6.836, 2.003, 9.572], [1.824, 10.22, 9.752], [6.724, 6.075, 7.526], [6.418, 6.296, 9.039], [0.481, 4.135, 9.671], [3.303, 3.995, 10.036], [1.22, 5.342, 13.511], [9.876, 7.841, 5.587], [8.093, 5.905, 5.424], [8.978, 0.488, 14.802], [2.8, 4.302, 5.353], [1.184, 4.244, 7.427], [7.773, 6.598, 11.399], [6.029, 1.019, 10.633], [1.316, 6.446, 9.311], [2.216, 2.133, 8.868], [6.192, 3.804, 12.537], [4.614, 3.98, 9.063], [5.634, 5.051, 9.709], [3.598, 0.368, 7.638], [8.024, 10.09, 8.382], [1.896, 6.769, 10.821], [6.199, 6.935, 11.781], [4.524, 2.376, 5.949], [1.084, 0.961, 5.717], [5.212, 10.276, 5.632], [9.383, 9.387, 5.829], [8.718, 9.356, 11.372], [8.632, 2.811, 13.008], [1.596, 2.456, 11.348], [1.238, 4.073, 5.815], [2.177, 0.593, 8.427], [4.113, 4.438, 7.606], [3.978, 2.841, 13.578], [6.049, 7.687, 5.618], [3.524, 6.772, 10.956], [2.629, 0.649, 5.236], [8.176, 9.47, 9.851], [5.828, 5.314, 16.369], [6.734, 9.429, 7.619], [9.28, 9.691, 7.434], [1.032, 0.646, 7.305], [7.7, 3.022, 10.493], [6.366, 10.082, 16.264], [1.444, 8.234, 11.344], [10.432, 10.447, 5.136], [4.257, 4.004, 6.048], [1.115, 3.766, 13.716], [8.297, 5.21, 11.997], [1.268, 9.839, 11.253], [10.153, 10.092, 11.453], [0.467, 5.274, 8.447], [5.511, 3.257, 13.888], [1.154, 1.209, 18.033], [4.774, 9.06, 11.358], [6.55, 6.152, 5.932], [5.488, 9.824, 24.052], [7.954, 8.405, 22.71], [2.938, 9.947, 24.166], [8.263, 4.795, 14.932], [1.543, 6.622, 20.447], [0.114, 1.124, 22.115], [3.725, 4.539, 19.013], [10.461, 9.975, 24.209], [9.79, 1.401, 23.856], [1.699, 1.212, 14.943], [0.185, 8.27, 22.086], [4.488, 6.254, 19.616], [9.557, 4.738, 23.723], [9.211, 6.403, 16.814], [3.696, 0.478, 19.362], [3.642, 3.195, 20.497], [1.814, 4.673, 18.665], [0.175, 4.973, 22.02], [3.05, 6.605, 24.093], [7.978, 4.553, 22.539], [0.358, 4.957, 19.911], [0.554, 3.064, 24.002], [8.423, 6.43, 24.184], [6.71, 10.009, 22.483], [6.671, 3.008, 20.46], [4.261, 5.604, 16.944], [5.39, 5.168, 22.139], [5.601, 8.422, 16.643], [5.518, 1.348, 22.247], [5.579, 7.814, 19.989], [4.193, 8.287, 23.604], [1.883, 3.06, 22.477], [7.872, 10.204, 18.769], [2.706, 8.314, 22.19], [1.594, 10.01, 22.559], [7.524, 2.494, 16.735], [4.245, 1.101, 23.857], [0.221, 1.158, 19.894], [6.937, 8.085, 18.267], [9.615, 8.08, 23.761], [0.363, 6.49, 24.065], [5.357, 8.291, 21.919], [2.783, 4.852, 22.249], [4.959, 0.297, 13.211], [5.771, 1.791, 24.864], [5.072, 1.904, 20.193], [6.372, 1.087, 18.6], [8.64, 3.01, 24.565], [6.919, 6.379, 22.666], [7.5, 3.067, 18.691], [8.029, 0.92, 23.135], [10.276, 2.803, 16.09], [4.312, 4.988, 23.758], [8.119, 6.319, 18.657], [0.478, 9.122, 15.225], [0.808, 2.98, 20.522], [8.957, 4.468, 19.134], [3.469, 3.065, 23.927], [1.464, 10.139, 20.538], [9.01, 9.559, 17.109], [6.788, 4.976, 17.651], [5.542, 6.817, 24.04], [2.723, 1.196, 22.335], [1.676, 6.514, 22.495], [8.518, 2.49, 14.996], [6.714, 9.788, 20.421], [6.001, 4.343, 24.544], [5.012, 3.107, 18.265], [2.177, 2.208, 13.185], [9.852, 6.874, 19.349], [0.605, 8.36, 19.923], [6.83, 2.858, 23.625], [3.793, 8.039, 15.512], [2.521, 3.135, 16.579], [8.793, 7.792, 11.803], [1.771, 8.93, 18.302], [5.472, 4.281, 15.185], [0.039, 6.135, 14.295], [1.738, 6.672, 16.623], [5.82, 10.35, 11.93], [7.179, 6.67, 20.462], [2.024, 0.027, 12.543], [2.634, 5.823, 14.247], [9.322, 9.451, 15.462], [7.502, 9.951, 12.318], [8.519, 8.006, 14.768], [2.424, 9.695, 14.665], [3.159, 9.924, 18.188], [1.282, 2.101, 16.505], [3.525, 0.034, 16.605], [9.561, 9.728, 19.781], [4.456, 8.695, 18.338], [8.876, 1.56, 19.114], [3.062, 6.439, 15.83], [5.488, 1.586, 16.585], [9.015, 6.275, 15.175], [6.417, 2.079, 14.52], [6.335, 6.742, 15.816]]}, "structure_after_r2SCAN": {"cell_angstrom": [10.5, 10.5, 30.0], "elements": "Si Si O O Si O Si O Si Si O O O O O O Si O O Si O O Si O O O O O Si O O O O Si O O Si Si O O Si O Si Si O O Si Si O O O O O O Si O O O O O O O Si O O Si O Si Si O O Si O O O O O O Hf O Hf O O O Hf O O O O O O O Hf O O Hf O O O Hf O Hf Hf Hf Hf O Hf O Hf Hf O Hf O O O O O Hf O O Hf Hf O O Hf Hf O O O O O O O O O Hf Hf O O O Hf O Hf Hf O O O O O O O V O O O V O O Dy V V O O O O V Dy V O O", "tags": "01010000111000011101111001001111111001100001110001010110001110011110111022211112211121111122122211112122122121122121211221212111121112221121111211111111111111111111111111", "positions_angstrom": [[4.026, 0.804, 6.105], [7.891, 3.703, 11.886], [7.85, 9.579, 5.259], [7.844, 6.483, 9.749], [6.425, 9.243, 6.016], [7.815, 1.216, 8.473], [9.622, 6.257, 5.934], [5.628, 2.714, 8.752], [5.001, 7.584, 10.842], [1.816, 3.222, 9.955], [1.423, 5.69, 11.86], [0.784, 2.546, 5.414], [5.471, 4.987, 5.465], [0.204, 5.222, 5.234], [9.85, 6.064, 7.553], [5.463, 7.565, 9.295], [6.865, 2.042, 9.568], [1.827, 10.19, 9.714], [6.724, 6.075, 7.526], [6.418, 6.287, 9.034], [0.461, 4.137, 9.663], [3.291, 3.993, 10.029], [1.348, 5.309, 13.437], [9.876, 7.841, 5.587], [8.093, 5.905, 5.424], [9.255, 0.403, 14.551], [2.8, 4.302, 5.353], [1.184, 4.244, 7.427], [7.818, 6.628, 11.36], [6.101, 1.14, 10.75], [1.367, 6.432, 9.266], [2.217, 2.143, 8.838], [6.348, 3.826, 12.431], [4.608, 3.976, 9.065], [5.62, 5.057, 9.708], [3.598, 0.368, 7.638], [8.024, 10.09, 8.382], [1.931, 6.779, 10.778], [6.242, 6.974, 11.745], [4.524, 2.376, 5.949], [1.084, 0.961, 5.717], [5.212, 10.276, 5.632], [9.383, 9.387, 5.829], [8.744, 9.379, 11.365], [8.826, 2.791, 12.792], [1.576, 2.403, 11.294], [1.238, 4.073, 5.815], [2.177, 0.593, 8.427], [4.113, 4.438, 7.606], [4.152, 2.737, 13.368], [6.049, 7.687, 5.618], [3.558, 6.891, 10.948], [2.629, 0.649, 5.236], [8.165, 9.497, 9.859], [6.062, 5.15, 16.186], [6.734, 9.429, 7.619], [9.28, 9.691, 7.434], [1.032, 0.646, 7.305], [7.788, 3.115, 10.351], [6.523, 9.937, 15.944], [1.394, 8.212, 11.291], [10.432, 10.447, 5.136], [4.257, 4.004, 6.048], [1.298, 3.731, 13.643], [8.397, 5.256, 11.94], [1.279, 9.822, 11.216], [10.173, 10.124, 11.434], [0.467, 5.274, 8.447], [5.682, 3.134, 13.718], [1.376, 1.173, 17.85], [4.936, 9.156, 11.248], [6.55, 6.152, 5.932], [5.705, 9.704, 23.849], [8.171, 8.284, 22.506], [3.156, 9.827, 23.962], [8.425, 4.634, 14.772], [1.77, 6.506, 20.239], [0.328, 1.009, 21.909], [4.008, 4.411, 18.871], [10.678, 9.855, 24.005], [10.007, 1.281, 23.652], [1.876, 1.129, 14.803], [0.405, 8.146, 21.876], [4.744, 6.173, 19.4], [9.774, 4.618, 23.519], [9.343, 6.296, 16.616], [3.937, 0.32, 19.188], [3.925, 3.045, 20.321], [2.104, 4.544, 18.508], [0.39, 4.866, 21.801], [3.267, 6.485, 23.89], [8.195, 4.433, 22.335], [0.608, 4.832, 19.708], [0.771, 2.944, 23.799], [8.64, 6.31, 23.98], [6.927, 9.889, 22.279], [6.942, 2.838, 20.225], [4.524, 5.541, 16.757], [5.616, 5.037, 21.928], [5.924, 8.246, 16.397], [5.735, 1.228, 22.043], [5.817, 7.732, 19.775], [4.41, 8.167, 23.4], [2.1, 2.94, 22.273], [8.139, 10.086, 18.589], [2.923, 8.194, 21.986], [1.812, 9.89, 22.356], [7.72, 2.369, 16.479], [4.462, 0.981, 23.653], [0.456, 1.045, 19.713], [7.214, 7.957, 18.04], [9.832, 7.96, 23.557], [0.58, 6.37, 23.861], [5.568, 8.185, 21.7], [3.0, 4.732, 22.045], [4.916, 0.112, 13.322], [5.988, 1.671, 24.661], [5.335, 1.742, 19.982], [6.624, 0.951, 18.337], [8.858, 2.89, 24.361], [7.136, 6.259, 22.462], [7.75, 2.923, 18.455], [8.246, 0.8, 22.931], [10.441, 2.727, 15.914], [4.53, 4.868, 23.554], [8.353, 6.176, 18.528], [0.725, 9.018, 14.998], [1.051, 2.862, 20.324], [9.201, 4.335, 18.925], [3.686, 2.945, 23.724], [1.689, 10.022, 20.332], [9.248, 9.519, 16.889], [7.012, 4.857, 17.478], [5.759, 6.697, 23.837], [2.94, 1.076, 22.132], [1.894, 6.394, 22.292], [8.734, 2.382, 14.778], [6.916, 9.712, 20.207], [6.218, 4.223, 24.341], [5.24, 2.972, 18.054], [2.307, 2.155, 13.085], [10.107, 6.758, 19.097], [0.854, 8.236, 19.722], [7.047, 2.738, 23.421], [4.035, 7.953, 15.38], [2.668, 3.135, 16.353], [8.839, 7.816, 11.752], [2.039, 8.837, 18.097], [5.645, 4.025, 15.104], [0.122, 6.071, 14.169], [1.978, 6.604, 16.549], [5.865, 10.411, 12.006], [7.411, 6.589, 20.28], [2.129, -0.006, 12.433], [2.766, 5.83, 14.115], [9.575, 9.367, 15.246], [7.524, 9.94, 12.339], [8.684, 7.971, 14.608], [2.708, 9.64, 14.511], [3.435, 9.8, 17.97], [1.464, 2.062, 16.337], [3.711, 0.011, 16.414], [9.796, 9.6, 19.602], [4.752, 8.6, 18.07], [9.125, 1.427, 18.88], [3.272, 6.372, 15.707], [5.709, 1.452, 16.353], [9.065, 6.175, 15.006], [6.618, 1.919, 14.219], [6.625, 6.523, 15.523]]}, "notes_on_the_results": {"known_limit": "Where our DFT code holds a lanthanide's 4f shell in the core, it uses pslibrary's PAW files with an added f projector. That projector was set by agreement with VASP, so a repeat in VASP isn't wholly independent. "}, "run_times": ["melt and quench of 2 cells with the learned potential PET-MAD, 64 runs (170 atoms): 2,067 to 5,485 s each on 4 vCPUs (AMD EPYC, Intel Xeon).", "r²SCAN relaxation in our DFT code, 127 runs (170 atoms): 118 to 1,572 s each on 16 vCPUs (AMD EPYC, Intel Xeon).", "HSE06 single point in our DFT code, 4 runs (170 atoms): 917 to 1,765 s each on 16 vCPUs (AMD EPYC, Intel Xeon)."]}